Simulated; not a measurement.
{"formula": "K2MgPu2Se6", "space_group": "C2/m", "property": "Bader charges", "method": {"name": "r²SCAN+rVV10, with Bader's analysis of the density", "program": "our DFT code", "known_error": "In our tests on over 100 crystals, our DFT code's and VASP's mean charges of an element differed by 0.01 e in the median, and by about 0.3 e at most, in perchlorates, where our DFT code's match a calculation with all the electrons."}, "notes": ["A Bader charge is not an oxidation state: in a salt it's usually smaller, and in an alloy it also counts how the atoms share the space.", "Our own script averages the atoms' charges, and gives any maximum of the density on a bond between two like atoms of a non-metal or metalloid to those atoms.", "The values leave out spin–orbit coupling.", "The remaining notes are on the crystal's structure and ground state.", "A partly filled 5f shell has several states in r²SCAN, and a calculation can end in one that is up to 0.1 eV per atom above the lowest, with another gap and another ranking of the magnetic orders.", "r²SCAN puts the filled 5f levels of plutonium too high and the empty ones too low, so the real gap may be much wider than r²SCAN's.", "With spin–orbit coupling a gap in r²SCAN+rVV10 is usually too narrow, so it needn't be nearer the real one than the gap without.", "r²SCAN+rVV10 can choose the wrong magnetic order, or give one to a crystal that really has none."], "caution": "The crystal's structure or ground state is in some doubt; see the notes after the results.", "values": {"mean_charges_e": {"K": 0.81, "Mg": 1.69, "Pu": 1.84, "Se": -1.17}, "mean_basin_volumes_Å3": {"K": 22.2, "Mg": 6.4, "Pu": 19.9, "Se": 38.9}}, "structure": {"cell": {"a": 7.158, "b": 12.136, "c": 7.988, "beta": 106.51}, "sites": [["K", "4g", 0, 0.1668, 0], ["Mg", "2c", 0, 0, 0.5], ["Pu", "4h", 0, 0.3339, 0.5], ["Se", "4i", 0.2606, 0, 0.2999], ["Se", "8j", 0.2326, 0.1663, 0.6997]], "relaxed_in": "r²SCAN+rVV10", "starting_structure": "a calculated one from the Alexandria database"}, "ground_state": {"method": "r²SCAN+rVV10", "program": "our DFT code", "energy_above_hull_meV_per_atom": 60, "magnetic_order": "ferromagnetic", "kind_of_order_is_decided_in_this_method": false}, "notes_on_the_results": {"notes": ["The basins leave out 3% of the cell, where the density is under 0.001 electrons per bohr³.", "The remaining notes are on the crystal's structure and ground state.", "The ground state's moments on plutonium are the spins alone, without the orbital moments that spin–orbit coupling brings. The real moments on plutonium, and their order, may be quite different, or they may vanish.", "The magnetic order is undecided, since the lowest states are too close to rank with confidence."]}, "run_times": {"this_property": ["Our DFT code, r²SCAN+rVV10 single point with Bader charges (11 atoms, 144 k-points, spin-polarised): 66 s on 16 vCPUs (AMD EPYC)."]}}